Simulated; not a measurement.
{"formula": "HgCrIO6", "space_group": "P312", "property": "magnetic ground state among collinear orders", "method": {"name": "r²SCAN", "program": "dft", "known_error": "On insulators without a U in our tests, it told rightly whether a magnet has a net moment or is an antiferromagnet in 124 of 135, missed measured ordered moments by 0.4 μB on average, and gave an order to 9 of 22 that really have none. Its competing phases and elements may have used any of our builds. Put on one zero, their energies agreed within 0.13 meV per atom in nine of ten, but about one magnetic run in fifty ended in another state."}, "notes": ["The moments are spins alone, and a site's is that within a sphere whose radius is about 0.4 of its atom's shortest bond.", "The values with spin–orbit coupling rest on a further run, with no atom moved and the spins started along c. All the others leave it out."], "caution": "Some of these results are doubtful; see the notes after them.", "values": {"magnetic_order": "antiferromagnetic", "kind_of_order_is_decided_in_this_method": true, "net_moment_μB_per_formula_unit": 0.0, "site_moments_μB": {"Cr": [2.33, -2.33]}, "with_spin_orbit": {"sizes_of_spin_moments_μB": {"Cr": 2.33}}, "without_it_on_the_same_k_points": {"sizes_of_spin_moments_μB": {"Cr": 2.33}}, "list_of_orders": [{"order": "the ground state's order (spins opposed in all of the Cr–Cr pairs at 4.94 Å and 2/3 at 5.14 Å)", "energy_meV_per_magnetic_atom": -15.5}, {"order": "spins opposed in none of the Cr–Cr pairs at 4.94 Å and 2/3 at 5.14 Å", "energy_meV_per_magnetic_atom": -15.4}, {"order": "spins opposed in half of the Cr–Cr pairs at 4.94 Å and 2/3 at 5.14 Å", "energy_meV_per_magnetic_atom": -15.4}, {"order": "spins opposed in all of the Cr–Cr pairs at 4.94 Å and none at 5.14 Å", "energy_meV_per_magnetic_atom": -1.1}, {"order": "parallel spins", "energy_meV_per_magnetic_atom": 0}]}, "structure": {"cell": {"a": 5.136, "c": 4.945}, "sites": [["Hg", "1a", 0, 0, 0], ["Cr", "1d", "1/3", "2/3", 0.5], ["I", "1f", "2/3", "1/3", 0.5], ["O", "6l", 0.3771, 0.0106, 0.7132]], "relaxed_in": "r²SCAN", "starting_structure": "a calculated one from the Alexandria database"}, "ground_state": {"method": "r²SCAN", "program": "dft", "energy_above_hull_meV_per_atom": 46}, "notes_on_the_results": {"notes": ["By their coarse meshes of k-points, the list's energies can be several meV off.", "Spins are opposed in all of the Cr–Cr pairs at 4.94 Å and in 2/3 at 5.14 Å. The spins form alternating (101) layers, 3.3 Å apart.", "This is the lowest state found from six collinear starts. The list's distances and energies, per Cr, are from rougher runs with fewer k-points, on the structure relaxed from parallel spins. With the two compared states relaxed and with the full k-points, this state lies 16.1 meV per Cr below parallel spins. The list leaves out the state without moments, which lies at +2277.", "By our own fit to the orders' energies, the couplings compete. So a non-collinear order, which this search leaves out, is likely to be lower.", "Without a U, the gap in r²SCAN of a compound with moments on an open d shell can be several times too narrow."]}}